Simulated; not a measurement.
{"formula": "Pt5Al3", "space_group": "Pbam", "property": "vacancy", "of": {"defect": "Al vacancy", "site": ["Al", "4h", 0.1834, 0.8606, 0.5], "charge": 0}, "method": {"name": "r²SCAN supercell, relaxed in a fixed cell", "program": "dft", "known_error": "In 25 pure metals the vacancy's energy was 0.3 eV from the measured one on average and up to 1.1 eV off; no alloy or metallic compound was checked, and of magnetic compounds only two oxides, whose O vacancies were 0.3 and 0.9 eV too high."}, "notes": ["It is in a supercell of 64 atoms that repeats every 9.6 Å.", "In the compound the chemical potential of Al is at most its element's, and wherever it is lower, the vacancy costs less by as much.", "An element's sites are numbered in the order in which the structure lists them.", "The values leave out spin–orbit coupling."], "values": {"formation_energy_with_its_atom_put_in_its_element_eV": 2.04, "the_same_with_no_atom_moved_eV": 2.24, "element_as": "fcc Al (space group Fm-3m)", "change_of_net_moment_muB": 0.0}, "structure": {"cell": {"a": 5.423, "b": 10.798, "c": 3.97}, "sites": [["Pt", "2a", 0, 0, 0], ["Pt", "4g", 0.0692, 0.2686, 0], ["Pt", "4h", 0.2077, 0.6073, 0.5], ["Al", "2c", 0, 0.5, 0], ["Al", "4h", 0.1834, 0.8606, 0.5]], "relaxed_in": "r²SCAN", "starting_structure": "a calculated one from the Materials Project"}, "ground_state": {"method": "r²SCAN", "program": "dft", "energy_above_hull_meV_per_atom": 0, "magnetic_order": "none"}, "notes_on_the_results": {"notes": ["Of the sites that DFT relaxed, the cheapest is Al2.", "Relaxing moves the nearest atoms: 10 Pt by between 0.04 Å inwards and 0.07 Å outwards; 2 Al by 0.13 Å inwards on average.", "A learned potential (PET-OMat) gave DFT its first guesses, and found no other low minimum by pushing the atoms around this vacancy. Also relaxed: Al1, 0.41 eV higher (its largest move is Al's 0.11 Å)."]}, "run_times": {"this_property": ["The learned potential PET-OMat, relaxations of a supercell with a vacancy (63 atoms, 2 defect positions): 26 s on 16 vCPUs (Intel Xeon).", "r²SCAN relaxation in a fixed cell, 3 runs (16 k-points, 4 steps): from 2.1 min (63 atoms) to 3.2 min (64 atoms) on 16 vCPUs, summing to 7.6 min.", "r²SCAN single point, 8 runs: from 11 s (16 atoms, 720 k-points) to 9.4 min (63 atoms, 180 k-points) on 16 vCPUs, summing to 20 min.", "r²SCAN single point (16 atoms, 64 k-points): 8 s on 4 vCPUs (Intel Xeon).", "Together these used 7.6 vCPU-hours.", "Its runs, timed or not, include those on the perfect crystal, but not any shared ones behind its element's energy."]}}